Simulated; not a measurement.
{"formula": "Sr4In3Ge", "space_group": "Pmm2", "property": "electric field gradients and quadrupole couplings", "method": {"name": "r²SCAN", "program": "dft", "known_error": "These runs use the DFT code's usual PAW data, as the ground state did."}, "notes": ["The gradients are for atoms at rest. Vzz is the tensor's principal value of largest size. A coupling is the size of eQVzz/h, for the isotope's tabulated quadrupole moment Q (Stone, IAEA, INDC(NDS)-0833, 2021). A site's number counts its element's sites in the structure's order.", "Spin–orbit coupling is left out, which can move the gradients at and beside In. In our tests it moved some heavy elements' by next to nothing, and Bi's in Bi₂Se₃ by over half.", "The gradients are those of the magnetic state, whose order, uneven filling of the orbitals or slight distortion can give a site a gradient or an asymmetry that the structure's symmetry forbids. Where it makes a site's atoms differ, the largest is given. An NQR line leaves out the hyperfine field of that order, which would split it."], "caution": "Some of these results are doubtful; see the notes after them.", "structure": {"cell": {"a": 4.679, "b": 4.73, "c": 12.388}, "sites": [["Sr", "1a", 0, 0, 0], ["Sr", "1b", 0, 0.5, 0.4899], ["Sr", "1c", 0.5, 0, 0.2658], ["Sr", "1d", 0.5, 0.5, 0.7905], ["In", "1a", 0, 0, 0.7106], ["In", "1b", 0, 0.5, 0.201], ["In", "1c", 0.5, 0, 0.5641], ["Ge", "1d", 0.5, 0.5, 0.0638]], "relaxed_in": "r²SCAN", "starting_structure": "a calculated one from the Alexandria database"}, "values": {"sites": {"Sr1": {"Vzz_1e21_V_per_m2": 1.21, "asymmetry": 0.02, "isotope": "87Sr", "quadrupole_coupling_size_MHz": 8.93, "highest_NQR_line_MHz": 1.49}, "Sr2": {"Vzz_1e21_V_per_m2": 0.73, "asymmetry": 0.96, "isotope": "87Sr", "quadrupole_coupling_size_MHz": 5.42, "highest_NQR_line_MHz": 0.831}, "Sr3": {"Vzz_1e21_V_per_m2": 2.28, "asymmetry": 0.59, "isotope": "87Sr", "quadrupole_coupling_size_MHz": 16.8, "highest_NQR_line_MHz": 2.72}, "Sr4": {"Vzz_1e21_V_per_m2": -1.43, "asymmetry": 0.63, "isotope": "87Sr", "quadrupole_coupling_size_MHz": 10.6, "highest_NQR_line_MHz": 1.7}, "In1": {"Vzz_1e21_V_per_m2": 14.4, "asymmetry": 0.28, "Vzz_axis": "along b", "isotope": "115In", "quadrupole_coupling_size_MHz": 269, "highest_NQR_line_MHz": 44.5}, "In2": {"Vzz_1e21_V_per_m2": 4.36, "asymmetry": 0.69, "Vzz_axis": "along a", "isotope": "115In", "quadrupole_coupling_size_MHz": 81.4, "highest_NQR_line_MHz": 13.0}, "In3": {"Vzz_1e21_V_per_m2": 14.0, "asymmetry": 0.16, "Vzz_axis": "along b", "isotope": "115In", "quadrupole_coupling_size_MHz": 262, "highest_NQR_line_MHz": 43.6}, "Ge": {"Vzz_1e21_V_per_m2": -7.12, "asymmetry": 0.96, "isotope": "73Ge", "quadrupole_coupling_size_MHz": 33.8, "highest_NQR_line_MHz": 5.18}}}, "ground_state": {"method": "r²SCAN", "program": "dft", "energy_above_hull_meV_per_atom": 22, "magnetic_order": "antiferromagnetic"}, "notes_on_the_results": {"notes": ["By Löwdin's projections in the DFT code, In1's p orbital along the axis of Vzz holds 0.72 electrons, and the two across it 0.83 each on average; In2's p orbital along the axis of Vzz holds 0.63 electrons, and the two across it 0.82 each on average; In3's p orbital along the axis of Vzz holds 0.71 electrons, and the two across it 0.82 each on average. These counts move charge from anions to cations, so they compare only between sites with like neighbours, and to about 0.03 electron. In our tests an imbalance of under 0.2 electron followed the gradient poorly.", "At Sr1, Sr2, Sr3, Sr4 and Ge, a coarser mesh of k-points may change the gradient by up to a quarter, or by 0.04 × 10²¹ V/m² where it is small.", "Where the asymmetry is near 1, Vzz's sign and axis say little.", "The remaining notes are on the crystal's structure and ground state.", "Only some starts reach its moments, and DFT often gives such a metal moments that the real one lacks, so this one's may not be real."]}, "run_times": {"this_property": ["r²SCAN single point with electric field gradients (16 atoms, 360 k-points, spin-polarised): 2.7 min on 16 vCPUs (Intel Xeon).", "r²SCAN single point with electric field gradients on a coarser k-mesh as a check (16 atoms, 168 k-points, spin-polarised): 59 s on 16 vCPUs (Intel Xeon).", "r²SCAN single point, 2 runs (16 atoms, 168 k-points, spin-polarised): 86 s to 1.8 min each on 16 vCPUs (AMD EPYC).", "Together these used 1.8 vCPU-hours."]}}